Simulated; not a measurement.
{"formula": "SrAg2F6", "space_group": "Cmcm", "property": "Bader charges", "method": {"name": "r²SCAN, with Bader's analysis of the density", "program": "our DFT code", "known_error": "In our tests on over 100 crystals, our DFT code's and VASP's mean charges of an element differed by 0.01 e in the median, and by about 0.3 e at most, in perchlorates, where our DFT code's match a calculation with all the electrons."}, "notes": ["A Bader charge is not an oxidation state: in a salt it's usually smaller, and in an alloy it also counts how the atoms share the space.", "Our own script averages the atoms' charges, and gives any maximum of the density on a bond between two like atoms of a non-metal or metalloid to those atoms.", "The remaining notes are on the crystal's structure and ground state.", "r²SCAN can choose the wrong magnetic order, or give one to a crystal that really has none."], "caution": "The crystal's structure or ground state is in some doubt; see the notes after the results.", "structure": {"cell": {"a": 11.743, "b": 8.568, "c": 5.717}, "sites": [["Ag", "8g", 0.2359, 0.1071, 0.25], ["Sr", "4c", 0, 0.7993, 0.25], ["F", "8e", 0.1191, 0, 0], ["F", "16h", 0.1447, 0.3242, 0.5057]], "relaxed_in": "r²SCAN", "starting_structure": "a calculated one from the Alexandria database"}, "values": {"mean_charges_e": {"Ag": 1.24, "Sr": 1.74, "F": -0.7}, "mean_basin_volumes_Å3": {"Ag": 16.0, "Sr": 17.0, "F": 14.6}}, "ground_state": {"method": "r²SCAN", "program": "our DFT code", "energy_above_hull_meV_per_atom": 102, "magnetic_order": "antiferromagnetic"}, "notes_on_the_results": {"notes": ["The basins leave out 5% of the cell, where the density is under 0.001 electrons per bohr³.", "The remaining notes are on the crystal's structure and ground state.", "The crystal's relaxation began in space group C2/c with 18 atoms in the primitive cell, and ended within 0.03 Å of the higher symmetry of space group Cmcm.", "Without a U, the gap in r²SCAN of a compound with moments on an open d shell can be several times too narrow."]}, "run_times": {"this_property": ["Our DFT code, r²SCAN single point with Bader charges (36 atoms, 96 k-points, spin-polarised): 2.1 min on 16 vCPUs (AMD EPYC)."]}}